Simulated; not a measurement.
{"material": "amorphous Hf₀.₈Sm₀.₂O₁.₉ on GaN", "family": "amorphous insulators on GaN and silicon carbide", "design": {"channel": "GaN", "host": "Hf", "guest": "Sm", "share": 0.2, "nitrogen": 0}, "what": "one cell of amorphous Hf₀.₈Sm₀.₂O₁.₉", "formula": "Hf24Sm6O57", "method": "Quenched from the melt with the learned potential PET-MAD, which also gave the vibrations, and relaxed with its cell in r²SCAN (our DFT code). The gap with vibrations is from one snapshot, so its difference from the gap at rest is noisy. A gap is at Γ. It passes over one filled level for every 20 anions, and up to as many empty ones that are spread over fewer than ten atoms. The optical permittivity is from r²SCAN in VASP.", "check_against_measurements": {"summary": "Barriers for holes were compared with 18 photoemission values from three groups, mostly of simple oxides on GaN. A change of insulator within one group's values was 0.63 eV off, against 1.03 eV for predicting no change, but among the metal oxides alone it was hardly better than predicting no change. Barriers for electrons failed the same check (1.6 eV off, no better than no change), and oxynitrides, the interface's own dipole and the other properties are unchecked.", "properties": {"barrier for holes": {"bar": "missed, with an error in a change of 0.63 eV, where 0.5 was allowed and predicting no change gives 1.03", "least_change_taken_as_resolved": "0.65 eV"}}, "failed": {"barrier for electrons": "an error in a change of 1.63 eV, against a bar of 0.50 and 1.60 for predicting no change"}}, "known_limit": "Against 12 measured cases on GaN and SiC, ten of this method's conduction edges were within about 0.8 eV, as often high as low. MgO's was about 3 eV too low, and that of an oxide of Al and Ti 1.5 eV too high. So a change in the barrier for electrons between insulators was no better than predicting none. Where our DFT code holds a lanthanide's 4f shell in the core, it uses pslibrary's PAW files with an added f projector. That projector was set by agreement with VASP, so a repeat in VASP isn't wholly independent.", "caveats": ["The learned potential treated Sm as Y. DFT has Sm with its 4f shell in the core, so the edges leave out any 4f levels.", "By our own rule, a cell is partly crystallised if its cations' strongest Bragg peak is over half a perfect crystal's. Glassy ones have 0.15 to 0.4 of it, and some lie between.", "The hybrid's gaps of these glasses can miss those of real films by about 2 eV either way. Silica's is 9.9 eV against a measured 8.9 (Afanas'ev and Stesmans, 2000), and MgO's barriers on GaN are 2.3 eV for holes and 0.1 for electrons, against a measured 1.2 and 2.8 (Supardan and colleagues, 2019)."], "quench_ps": 13.8, "partly_crystallised": true, "density_g_cm3": 9.155, "optical_permittivity_zz": 4.302, "gap_ev": {"r2scan": 4.466, "hse06": 5.548, "dielectric_dependent_pbe0": 6.145, "dielectric_dependent_pbe0_with_vibrations": 5.736}, "cations": {"Hf": {"anions_around": 6.75, "median_bond_angstrom": 2.137}, "Sm": {"anions_around": 7.333, "median_bond_angstrom": 2.43}}, "largest_force_left_ev_angstrom": 0.016, "structure_from_learned_potential": {"lattice_angstrom": [[10.41, 0.0, 0.0], [0.0, 10.41, 0.0], [0.0, 0.0, 10.41]], "sites_fractional": [["Hf", 0.8043, 0.9862, 0.8763], ["O", 0.683, 0.3312, 0.7631], ["O", 0.1148, 0.8006, 0.5798], ["Hf", 0.5209, 0.8755, 0.6615], ["O", 0.4229, 0.3162, 0.8388], ["O", 0.3607, 0.1383, 0.3866], ["O", 0.0976, 0.9866, 0.1623], ["O", 0.7901, 0.0382, 0.0746], ["Hf", 0.1191, 0.0768, 0.95], ["O", 0.8857, 0.161, 0.5596], ["O", 0.5547, 0.8451, 0.848], ["Sm", 0.7745, 0.365, 0.5728], ["Hf", 0.4314, 0.9916, 0.9488], ["O", 0.9931, 0.9259, 0.9292], ["Sm", 0.28, 0.0819, 0.581], ["O", 0.1152, 0.1989, 0.3354], ["O", 0.3306, 0.4116, 0.4068], ["Hf", 0.6198, 0.719, 0.9955], ["Hf", 0.1373, 0.7865, 0.2121], ["O", 0.305, 0.6977, 0.1574], ["Hf", 0.4858, 0.2831, 0.4313], ["Hf", 0.3009, 0.7019, 0.9345], ["O", 0.4925, 0.0253, 0.1542], ["O", 0.9424, 0.755, 0.1791], ["O", 0.644, 0.8472, 0.5085], ["Hf", 0.5536, 0.197, 0.7333], ["O", 0.9113, 0.1581, 0.8731], ["O", 0.8112, 0.2822, 0.1609], ["O", 0.9277, 0.381, 0.7278], ["Hf", 0.6203, 0.6361, 0.4957], ["O", 0.2587, 0.5013, 0.907], ["O", 0.7609, 0.5811, 0.6093], ["Hf", 0.1282, 0.3773, 0.416], ["O", 0.6042, 0.4467, 0.4438], ["O", 0.9582, 0.445, 0.4615], ["Sm", 0.9342, 0.1273, 0.2234], ["O", 0.8082, 0.0023, 0.3444], ["Hf", 0.0013, 0.2094, 0.7039], ["O", 0.1415, 0.46, 0.2321], ["O", 0.2643, 0.7329, 0.7532], ["O", 0.736, 0.6322, 0.3353], ["Hf", 0.46, 0.4302, 0.9881], ["Hf", 0.6413, 0.1566, 0.1141], ["O", 0.4795, 0.6833, 0.6248], ["O", 0.5105, 0.5429, 0.1594], ["Hf", 0.4513, 0.8274, 0.2327], ["O", 0.1504, 0.2772, 0.853], ["O", 0.4415, 0.6824, 0.3729], ["Hf", 0.2643, 0.3803, 0.7294], ["O", 0.0776, 0.2186, 0.0836], ["O", 0.3623, 0.8922, 0.5477], ["O", 0.9874, 0.6864, 0.7927], ["O", 0.7535, 0.572, 0.0227], ["O", 0.2845, 0.9149, 0.2815], ["O", 0.3942, 0.2653, 0.6184], ["O", 0.1533, 0.2712, 0.5921], ["O", 0.6399, 0.8031, 0.1776], ["Sm", 0.6912, 0.453, 0.2213], ["Hf", 0.1436, 0.3935, 0.0408], ["O", 0.5763, 0.2642, 0.2652], ["O", 0.887, 0.8038, 0.4688], ["Hf", 0.8052, 0.9753, 0.5469], ["Hf", 0.3361, 0.535, 0.2604], ["O", 0.4203, 0.0381, 0.7461], ["O", 0.5965, 0.1047, 0.9227], ["Hf", 0.8021, 0.8088, 0.2943], ["Hf", 0.2843, 0.706, 0.5466], ["O", 0.4408, 0.8172, 0.0381], ["O", 0.6197, 0.2032, 0.5449], ["Hf", 0.0942, 0.851, 0.7647], ["O", 0.9075, 0.9303, 0.7038], ["O", 0.9831, 0.4846, 0.9925], ["O", 0.1834, 0.6721, 0.3701], ["O", 0.4822, 0.6055, 0.9115], ["O", 0.6213, 0.3355, 0.0245], ["Sm", 0.965, 0.632, 0.5794], ["O", 0.1225, 0.7084, 0.0251], ["O", 0.3312, 0.3781, 0.1206], ["O", 0.2985, 0.115, 0.0318], ["Hf", 0.2563, 0.1009, 0.2263], ["Sm", 0.8187, 0.3639, 0.9221], ["Hf", 0.9338, 0.676, 0.9785], ["O", 0.6782, 0.0164, 0.7019], ["O", 0.2035, 0.5245, 0.6049], ["O", 0.7828, 0.7992, 0.9321], ["O", 0.133, 0.052, 0.7414], ["O", 0.2442, 0.9087, 0.9148]]}, "structure_after_r2scan": {"lattice_angstrom": [[10.603, -0.024, -0.037], [-0.024, 10.191, 0.042], [-0.037, 0.042, 10.235]], "sites_fractional": [["Hf", 0.8005, 0.9826, 0.8789], ["O", 0.6707, 0.3354, 0.7652], ["O", 0.1304, 0.8386, 0.5759], ["Hf", 0.5199, 0.8722, 0.6622], ["O", 0.4169, 0.2892, 0.85], ["O", 0.3795, 0.1362, 0.377], ["O", 0.0901, 0.9869, 0.1627], ["O", 0.7979, 0.9979, 0.0931], ["Hf", 0.1089, 0.0711, 0.9643], ["O", 0.8957, 0.179, 0.5147], ["O", 0.5372, 0.8329, 0.8507], ["Sm", 0.7834, 0.3796, 0.575], ["Hf", 0.4314, 0.9882, 0.9515], ["O", 0.9878, 0.9053, 0.923], ["Sm", 0.2658, 0.0687, 0.5602], ["O", 0.1394, 0.1977, 0.3633], ["O", 0.3414, 0.4086, 0.4085], ["Hf", 0.612, 0.707, 0.9949], ["Hf", 0.1292, 0.7849, 0.2059], ["O", 0.2968, 0.6905, 0.1647], ["Hf", 0.4925, 0.2828, 0.4357], ["Hf", 0.3036, 0.6937, 0.9371], ["O", 0.4899, 0.0229, 0.1572], ["O", 0.9392, 0.7568, 0.1643], ["O", 0.6452, 0.8552, 0.5076], ["Hf", 0.5536, 0.1891, 0.7376], ["O", 0.9197, 0.1456, 0.8943], ["O", 0.823, 0.2729, 0.1656], ["O", 0.9217, 0.3514, 0.7335], ["Hf", 0.6229, 0.6474, 0.4902], ["O", 0.2624, 0.491, 0.9095], ["O", 0.7624, 0.6015, 0.6074], ["Hf", 0.1388, 0.3956, 0.4392], ["O", 0.6088, 0.4551, 0.4401], ["O", 0.9665, 0.4649, 0.4588], ["Sm", 0.9475, 0.1338, 0.2708], ["O", 0.7353, 0.0423, 0.3208], ["Hf", 0.9919, 0.1782, 0.6988], ["O", 0.1546, 0.4622, 0.2387], ["O", 0.2631, 0.7212, 0.7482], ["O", 0.7656, 0.6642, 0.3489], ["Hf", 0.4673, 0.4095, 0.9925], ["Hf", 0.655, 0.1361, 0.1432], ["O", 0.4833, 0.679, 0.6234], ["O", 0.5169, 0.5389, 0.1551], ["Hf", 0.4401, 0.8298, 0.2393], ["O", 0.1437, 0.2724, 0.8687], ["O", 0.4325, 0.6761, 0.3743], ["Hf", 0.2628, 0.3633, 0.7411], ["O", 0.0919, 0.2187, 0.1101], ["O", 0.3755, 0.8862, 0.5317], ["O", 0.9801, 0.6949, 0.7685], ["O", 0.7551, 0.5689, 0.0222], ["O", 0.2763, 0.9196, 0.277], ["O", 0.3985, 0.258, 0.6183], ["O", 0.1462, 0.2662, 0.6059], ["O", 0.6261, 0.7912, 0.1809], ["Sm", 0.7077, 0.4573, 0.2248], ["Hf", 0.1418, 0.3974, 0.0451], ["O", 0.5876, 0.2672, 0.2727], ["O", 0.8964, 0.8913, 0.4215], ["Hf", 0.7702, 0.0195, 0.5294], ["Hf", 0.3489, 0.5217, 0.2536], ["O", 0.4173, 0.0302, 0.7469], ["O", 0.6124, 0.0877, 0.9341], ["Hf", 0.7944, 0.8479, 0.2555], ["Hf", 0.2848, 0.7068, 0.5441], ["O", 0.4365, 0.8086, 0.0443], ["O", 0.6314, 0.1894, 0.5449], ["Hf", 0.1064, 0.8442, 0.7686], ["O", 0.8964, 0.9894, 0.689], ["O", 0.9831, 0.4847, 0.9922], ["O", 0.1545, 0.686, 0.3826], ["O", 0.4812, 0.589, 0.9093], ["O", 0.6247, 0.32, 0.0361], ["Sm", 0.949, 0.6856, 0.5233], ["O", 0.1225, 0.6959, 0.0153], ["O", 0.337, 0.3578, 0.1254], ["O", 0.294, 0.1061, 0.0274], ["Hf", 0.2598, 0.1152, 0.2231], ["Sm", 0.8201, 0.3512, 0.9301], ["Hf", 0.9316, 0.6804, 0.9642], ["O", 0.6677, 0.0119, 0.709], ["O", 0.2184, 0.5101, 0.5982], ["O", 0.7698, 0.7914, 0.9168], ["O", 0.1355, 0.0486, 0.7543], ["O", 0.2447, 0.8951, 0.9201]]}, "run_times": ["r²SCAN and HSE06 on the channel's crystal in our DFT code (4 atoms): 11 s on 16 vCPUs (Intel Xeon).", "melt, quench and vibrations of the glass with PET-MAD, 6 runs (87 atoms): 969 to 1,688 s each on 4 vCPUs (AMD EPYC, Intel Xeon).", "r²SCAN relaxation of the glass in our DFT code, 6 runs (87 atoms): 124 to 703 s each on 16 vCPUs (AMD EPYC, Intel Xeon).", "levels of the glass in our DFT code, once with HSE06 and twice with dielectric-dependent PBE0, 6 runs (87 atoms): 295 to 538 s each on 16 vCPUs (AMD EPYC, Intel Xeon).", "melt and quench of the insulator on the channel with PET-MAD, 10 runs (293 atoms): 997 to 1,511 s each on 16 vCPUs (AMD EPYC, Intel Xeon).", "r²SCAN relaxation of the stack in our DFT code, 10 runs (383 atoms): 609 to 1,025 s each on 16 vCPUs (AMD EPYC, Intel Xeon)."]}